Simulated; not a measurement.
{"formula": "BaZn2Si2O7", "space_group": "Cmcm", "property": "point defect", "of": {"defect": "P on Si's site"}, "method": {"name": "HSE06 supercell at one k-point, with the atoms held where r²SCAN left them after a search in PBEsol, and corrected for its size", "program": "VASP 6.6.1, with our DFT code for the band gap and the permittivities, and pydefect 0.10.1 for the correction", "known_error": "Twenty donors' levels were 0.13 eV from measured ones on average, but the eight deeper than 0.1 eV were 0.3 off and the worst 1.2."}, "notes": ["Charges from +1 to −1 were calculated, in a supercell of 72 atoms whose images lie 10.1 Å apart. There, at one mean-value k-point, away from Γ, VASP relaxed ten defect structures with PBEsol, and then, with r²SCAN, the best at each charge that the defect held. A relaxation stops, often at its first step in the second functional, once it is predicted to gain under 4 meV more in the first or 8 meV in the second, and that gain is counted. One that runs out of steps may have up to 50 meV left. The size correction (after Kumagai and Oba) uses a static permittivity of 8.1 to 10.4 by axis.", "Only the nearest neighbours are listed, so longer bonds may be left out.", "The remaining notes are on the crystal's structure and ground state.", "The gap in r²SCAN is typically 20 to 30% too narrow, by our tests."], "caution": "Some of these results are doubtful; see the notes after them.", "structure": {"cell": {"a": 12.96, "b": 7.838, "c": 6.625}, "sites": [["Ba", "4c", 0, 0.2335, 0.25], ["Zn", "8e", 0.2747, 0, 0], ["Si", "8g", 0.1187, 0.7962, 0.25], ["O", "4c", 0, 0.881, 0.25], ["O", "8g", 0.1929, 0.9663, 0.25], ["O", "16h", 0.1317, 0.3104, 0.5445]], "relaxed_in": "r²SCAN", "starting_structure": "a calculated one from the Materials Project"}, "values": {"host_band_gap_eV": 5.27, "stable_charges": [1, -1], "transition_levels": [{"charges": "+1/-1", "above_valence_band_eV": 4.99, "below_conduction_band_eV": 0.27}]}, "ground_state": {"method": "r²SCAN", "program": "our DFT code", "energy_above_hull_meV_per_atom": 0, "magnetic_order": "none"}, "notes_on_the_results": {"notes": ["VASP then ran HSE06 on four of the defect's structures and on the perfect cell, with the atoms held. Those are the states that were stable in r²SCAN or might become so, and the hybrid hasn't tested any other charge. The valence-band top is the perfect cell's highest level, moved by r²SCAN's step from its k-point to the true top, and the gap of 5.3 eV is HSE06's by our DFT code.", "As the Fermi level rises through the gap, the defect's charge goes from +1 to −1. (+1/−1) lies 4.99 eV above the valence-band top and 0.27 eV below the conduction-band bottom. It takes more than one electron at once (negative U), and there the charge 0 lies 0.20 eV higher by a hydrogen-like estimate.", "Counting from the valence-band top, the study from r²SCAN's energies, in the same gap, has (+1/−1) at 4.88 eV.", "At a charge of +1, it has 4 O at 1.52 to 1.58 Å, where Si had 4 O at 1.61 to 1.68 Å, and one Ba atom has moved 1.1 Å away from the defect's site. At a charge of −1, it has 3 O at 1.58 to 1.64 Å, where Si had 4 O at 1.61 to 1.68 Å (of which 1 O is now 2.88 Å away), and lies 0.3 Å off the site, and one O atom has moved 1.3 Å away from the defect's site.", "HSE06 often makes so wide a gap too narrow, by a few tenths of an eV or, in the widest, by over 2 eV, so levels may lie further from one edge or both than is given, and one just inside the true gap may be missed.", "The remaining notes are on the crystal's structure and ground state.", "The crystal's relaxation began in space group Cmc2_1 with 24 atoms in the primitive cell, and ended within 0.03 Å of the higher symmetry of space group Cmcm."]}, "run_times": {"this_property": ["Our DFT code, r²SCAN single point (24 atoms, 36 k-points): 12 s on 4 vCPUs (AMD EPYC).", "Our DFT code, HSE06 single point with band energies (24 atoms, 3×3×3 k-mesh, bands at 1 k-point): 62 s on 16 vCPUs (AMD EPYC).", "Our DFT code, r²SCAN single point with band energies (24 atoms, 64 k-points, bands at 4 k-points): 19 s on 4 vCPUs (AMD EPYC).", "Our DFT code, r²SCAN DFPT Γ-point phonons, permittivity and Born charges with their ground state (24 atoms, 36 k-points, further k-points of its own for the field's response): 44 s on 16 vCPUs (AMD EPYC).", "pydefect, finite-size charge corrections, 14 runs: 2 to 5 s each on 4 vCPUs (AMD EPYC), summing to 41 s.", "Its runs, timed or not, include those on the perfect crystal, and the semilocal search for the defect's structures."]}}